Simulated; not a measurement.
{"formula": "LiMnRuO6", "space_group": "C2", "property": "effective masses", "method": {"name": "r²SCAN without spin–orbit coupling or phonons, as the bare bands' conductivity masses, averaged over each edge's carriers at 300 K", "program": "The DFT code and BoltzTraP2 26.3.1"}, "notes": ["A carrier's mass is the harmonic mean over directions.", "The distance to the next band is the least at one k-point, among the states within 0.1 eV of the edge.", "The masses are averaged over magnetic domains.", "The moments are held in their order, which a real crystal may have lost at 300 K. Another order, even of nearly the same energy, can halve or double a heavy mass.", "The remaining notes are on the crystal's structure and ground state.", "r²SCAN can choose the wrong magnetic order, or give one to a crystal that really has none."], "caution": "Some of these results are doubtful; see the notes after them.", "values": {"electron_mass_mₑ": 5.7, "electron_masses_by_direction_mₑ": {"at 6° from [101]": 3.6, "along b": 4.9, "at 5° from [10−1]": 20}, "electron_density_of_states_mass_mₑ": 8.2, "effective_density_of_conduction_states_at_300_K_per_cm3": 5.9e+20, "distance_to_the_next_conduction_band_of_its_spin_eV": 0.22, "hole_mass_mₑ": 4.4, "hole_masses_by_direction_mₑ": {"along b": 3.0, "at 19° from c": 4.3, "at 19° from the normal to the bc plane": 8.6}, "hole_density_of_states_mass_mₑ": 4.6, "effective_density_of_valence_states_at_300_K_per_cm3": 2.5e+20, "distance_to_the_next_valence_band_of_its_spin_eV": 0.37}, "structure": {"cell": {"a": 4.903, "b": 8.833, "c": 4.967, "beta": 104.84}, "sites": [["Li", "2a", 0, 0, 0], ["Mn", "2b", 0, 0.4547, 0.5], ["Ru", "2b", 0, 0.7817, 0.5], ["O", "4c", 0.1896, 0.6172, 0.706], ["O", "4c", 0.239, 0.8255, 0.2735], ["O", "4c", 0.2503, 0.4251, 0.2801]], "relaxed_in": "r²SCAN", "starting_structure": "a calculated one from the Open Quantum Materials Database"}, "ground_state": {"method": "r²SCAN", "program": "dft", "energy_above_hull_meV_per_atom": 170, "magnetic_order": "antiferromagnetic"}, "notes_on_the_results": {"notes": ["The gap of these bands, 0.31 eV, is well under HSE06's, 1.58, but HSE06 can overstate the gaps of such compounds, so either may be the nearer.", "The real crystal may be a metal, without these band edges.", "The magnetic cell is twice as large as the crystal's primitive cell. That folds the bands, so the next band can be the same one, brought from another wavevector.", "The remaining notes are on the crystal's structure and ground state.", "Started from a learned potential's guess instead, DFT relaxes the crystal into another form, with space group P312 and 10.49 Å³ per atom, which is 9 meV per atom lower, and which the energy above the hull doesn't count.", "In its magnetic order, a distortion strains the crystal by up to 0.4% and shifts atoms by up to 0.03 Å, which is averaged out in the structure that is given.", "Without a U, the gap in r²SCAN of a compound with moments on an open d shell can be several times too narrow.", "The ground state leaves out spin–orbit coupling, which is strong on Ru, and can change or remove the moments, and with them the order and any gap."], "on_the_method": {"known_error": "We have no test on magnets or on bands as narrow as its electrons' and holes', whose masses depend strongly on the functional, and whose real carriers often hop as small polarons."}}, "run_times": {"this_property": ["r²SCAN single point with band energies, 5 runs (18 atoms, 180 k-points, spin-polarised): from 10 s (bands at 1 k-point) to 1.9 min (bands at 320 k-points) on 16 vCPUs, summing to 5.1 min.", "BoltzTraP2, band interpolation and Boltzmann transport (18 atoms, 8 bands, 394 irreducible k-points): 5 s on 4 vCPUs (AMD EPYC).", "Together these used 81 vCPU-minutes."]}}